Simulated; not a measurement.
{"formula": "Ca2Al2Sn2O9", "space_group": "Pbcn", "property": "point defect", "of": {"defect": "F on O's site", "site": ["O", "4c", 0, 0.4732, 0.25]}, "method": {"name": "HSE06 supercell at one k-point, with the atoms held where r²SCAN left them after a search in PBEsol, and corrected for its size", "program": "VASP 6.6.1, with our DFT code for the band gap and the permittivities, and pydefect 0.10.1 for the correction"}, "notes": ["VASP then ran HSE06 on three of the defect's structures and on the perfect cell, with the atoms held. Those are the states that were stable in r²SCAN or might become so, and the hybrid hasn't tested any other charge. The valence-band top is the perfect cell's highest level, moved by r²SCAN's step from its k-point to the true top, and the gap of 4.8 eV is HSE06's by our DFT code. These values leave out spin–orbit coupling, which hardly changes the ground state's gap.", "Only the nearest neighbours are listed, so longer bonds may be left out.", "The remaining notes are on the crystal's structure and ground state.", "The gap in r²SCAN is typically 20 to 30% too narrow, by our tests."], "caution": "Some of these results are doubtful; see the notes after them.", "values": {"host_band_gap_eV": 4.84, "stable_charges": null, "transition_levels": [{"charges": "+1/-1", "above_valence_band_eV": null, "below_conduction_band_eV": null}]}, "structure": {"cell": {"a": 8.995, "b": 5.5, "c": 14.914}, "sites": [["Ca", "8d", 0.0669, 0.1376, 0.1459], ["Al", "8d", 0.1568, 0.3093, 0.5286], ["Sn", "8d", 0.1554, 0.3661, 0.834], ["O", "4c", 0, 0.4732, 0.25], ["O", "8d", 0.0146, 0.2279, 0.9259], ["O", "8d", 0.1618, 0.3089, 0.4095], ["O", "8d", 0.1674, 0.0353, 0.7723], ["O", "8d", 0.2271, 0.4199, 0.0717]], "relaxed_in": "r²SCAN", "starting_structure": "a measured one from the Crystallography Open Database"}, "ground_state": {"method": "r²SCAN", "program": "our DFT code", "energy_above_hull_meV_per_atom": 0, "magnetic_order": "none"}, "notes_on_the_results": {"notes": ["Charges from +1 to −1 were calculated, in a supercell of 120 atoms whose images lie 10.5 Å apart. There, at one mean-value k-point, away from Γ, VASP relaxed 13 defect structures with PBEsol, and then, with r²SCAN, the best at each charge that the defect held. A relaxation stops, often at its first step in the second functional, once it is predicted to gain under 4 meV more in the first or 8 meV in the second, and that gain is counted. One that runs out of steps may have up to 50 meV left. The size correction (after Kumagai and Oba) uses a static permittivity of 9.0 to 9.9 by axis. Of three sites it is on the one that is lowest at a charge of +1, by 0.01 and 0.48 eV in PBEsol. Its other charges were started only there, and on another site its levels may differ. Of the five sites that O has, only three were calculated.", "As the Fermi level rises through the gap, the defect's charge seems to go from +1 to −1. (+1/−1) isn't settled: at a charge of 0, the study in r²SCAN, with self-interaction taken out, traps its electron, and the hybrid binds it less than that study does, and by under 0.6 eV if at all, on a structure from that study. Whatever that state's energy, the charges +1 and −1 cross 4.54 eV above the valence-band top and 0.30 eV below the conduction-band bottom, so the donor level is at least that deep. The charge of −1 may not be stable at all, since the state at a charge of 0 may lie lower.", "Counting from the valence-band top, the study from r²SCAN's energies, in the same gap, has (+1/0) at 3.93 eV. That study's energy at a charge of 0 isn't plain r²SCAN's, whose self-interaction tends to spread a carrier. The trapped electron's energy is taken from its orbital, as calculated in the same structure without that carrier. Not all of that study's levels are settled.", "At a charge of +1, it has 2 Sn at 2.26 Å and 2 Ca at 2.58 Å, where O had 2 Sn at 2.07 Å and 2 Ca at 2.49 Å. At a charge of −1, it has 1 Sn at 2.08 Å and 2 Ca at 2.27 to 2.39 Å, where O had 2 Sn at 2.07 Å and 2 Ca at 2.49 Å (of which 1 Sn is now 2.69 Å away), and lies 0.6 Å off the site.", "With self-interaction taken out, the study in r²SCAN traps an electron 0.90 eV from the conduction-band bottom, at a charge of 0. Methods can differ by half an eV or more on such a carrier, even on one structure.", "At a charge of −1 the extra electrons spread widely from each of the search's usual starting structures that settled in PBEsol, whose conduction band lies too low. So four distorted starting structures were relaxed again at a k-point where that band lies 0.77 eV higher. The lowest structure that kept those electrons localised was relaxed in r²SCAN at the usual k-point, and kept them there too.", "These further numbers aren't settled. A state at a charge of 0 isn't counted, since a carrier is bound less than in r²SCAN with its self-interaction taken out. If it is counted, then by HSE06's own states, at +1, 0 and −1, the metastable (+1/0) lies 0.19 eV below the conduction-band bottom.", "No starting structure put a second electron into the first one's distortion, so a state with two may lie lower than any here, which would deepen its level or add one.", "HSE06 often makes so wide a gap too narrow, by a few tenths of an eV or, in the widest, by over 2 eV, so levels may lie further from one edge or both than is given, and one just inside the true gap may be missed."], "on_the_method": {"known_error": "Twenty donors' levels were 0.13 eV from measured ones on average, but the eight deeper than 0.1 eV were 0.3 off and the worst 1.2."}}, "run_times": {"this_property": ["Our DFT code, HSE06 single point with band energies (60 atoms, 8 k-points, bands at 1 k-point): 2.9 min on 32 vCPUs (Intel Xeon).", "Our DFT code, r²SCAN single point with band energies (60 atoms, 30 k-points, bands at 4 k-points): 17 s on 16 vCPUs (Intel Xeon).", "Our DFT code, r²SCAN DFPT Γ-point phonons, permittivity and Born charges with their ground state (60 atoms, 12 k-points, further k-points of its own for the field's response): 10 s on one H100 GPU.", "pydefect, finite-size charge corrections, 18 runs: 2 to 4 s each on 4 vCPUs (AMD EPYC), summing to 43 s.", "Its runs, timed or not, include those on the perfect crystal, and the semilocal search for the defect's structures."]}}